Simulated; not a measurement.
{"material": "amorphous SiO₂/largely crystalline HfO₂ with an oxide layer of 50% Li and 50% P", "family": "dipole layers between amorphous silica and largely crystalline hafnia", "design": {"dopant": "Li", "codopant": "P", "share": 50}, "added_cations_1e14_per_cm2": {"Li": 3.63, "P": 3.63}, "method": "Learned potentials made this structure. NEP89 quenched the two films, and PET-MAD relaxed them, and then, with every mass set to 25 u, melted the middle of the stack at 5000 K, held it at 3200 K for 4.5 ps, cooled it to 1400 K in 9 ps and then to 100 K, and relaxed it. r²SCAN at 500 eV (PAW, Γ point, dipole correction) then relaxed it for up to 12 steps, towards 0.12 eV/Å. Atoms tagged 0 stayed where the potentials put them, and those tagged 2 moved as one body. The undoped stacks' and crystalline oxides' values were calculated beforehand in the DFT code, with the same PAW files. A threshold shift is the vacuum step of a blank, which is the same stack with a layer of HfO₂, less this stack's. In trials with P alone, no chain of bonds joined the silica to the hafnia in 3 of 16 cells. The shift of such a cell is that of two separate faces with the oxide between them, and not of a bonded gate stack.", "check_against_measurements": "This method missed its check: for six elements, differences between mean shifts were 0.32 V off, where 0.25 was allowed and predicting no change gives 0.44. That supports a large change's direction, and not its size. The other quantities are unchecked. No measured shift was compared for Li. No measured shift was compared for P.", "limits": "There is no silicon channel, gate metal or fixed charge, and the layer was put at the interface by hand. The potentials have no explicit long-range electrostatics. PET-MAD's energies favour large dipoles more than r²SCAN's do, so it probably exaggerates differences between layers. The slab's free faces can set its gap. The melt's height is fixed by an assumed volume for each oxide, which the added thickness mostly repeats.", "note": "This is one small glass. Its step scatters from glass to glass by 0.6 to 1.2 V, depending on the layer, so only the mean of many is a prediction. A state's shares are as the DFT code divides it among the atoms, and another division would give other shares.", "zero_of_the_shifts": "The blank only adds HfO₂ to HfO₂, which should shift nothing, yet its vacuum step lies 0.26 ± 0.05 V from that of the stack with no layer, for an unknown cause. So the zero of these shifts is unsure by about that much, and those from the blank were mostly more negative than the measured ones.", "threshold_shift_of_all_cells_V": {"mean": -0.717, "standard_error": 0.1, "cells": 127, "mean_from_the_stack_with_no_layer": -0.445}, "r2SCAN": {"vacuum_step_hafnia_less_silica_eV": -1.15, "slab_gap_eV": 4.169, "highest_filled_state_shares": {"O": 0.93, "Si": 0.04, "Hf": 0.0, "P": 0.0, "Li": 0.03}, "lowest_empty_state_shares": {"O": 0.39, "Si": 0.0, "Hf": 0.61, "P": 0.0, "Li": 0.0}, "threshold_shift_V": -0.14, "largest_force_left_eV_per_angstrom": 0.083, "dopants": {"Li": {"effective_coordination_number": 2.52, "oxygen_bond_angstrom": 1.911, "share_of_its_oxygens_on_Si": 0.18, "share_of_its_oxygens_on_Hf": 0.82}, "P": {"effective_coordination_number": 3.95, "oxygen_bond_angstrom": 1.541, "share_of_its_oxygens_on_Si": 0.25, "share_of_its_oxygens_on_Hf": 0.75}}, "Si_O_Si_bridges": 45, "oxygens_on_one_Si": 6, "O_O_bonds": 0}, "structure_from_the_learned_potentials": {"cell_angstrom": [10.5, 10.5, 29.0], "elements": "O O O Si O Si Si Si Si O O O Si O O Si O O Si O Si O O Si O Si O Si O Si O O O O O Si O O Si O Si O O O O O O Si O O O O O O O Si O Si Si Si Si O Si O O O O O Si O O O O Hf O Hf Hf O O O O O O O O O Hf Hf O O O Hf O Hf O O O O Hf O Hf O O O Hf O Hf Hf O O O O Hf Hf Hf O Hf Hf O Hf O O O Hf Hf Hf O O O Hf O Hf O O O O O O O O Hf O O O O O O O P P O P Li P O Li Li O O O Li O O O", "tags": "10100111100101111100001100001000111111010101001000010001111010110101010022122122122221112121112222212211211121221221111211112212122111212111122211111111111111111111", "positions_angstrom": [[2.764, 5.157, 10.35], [8.64, 5.703, 7.6], [2.523, 9.938, 9.161], [5.654, 4.928, 6.79], [6.681, 10.021, 8.899], [6.198, 1.043, 9.145], [8.658, 5.699, 13.347], [3.423, 4.942, 11.807], [1.552, 4.772, 9.3], [6.353, 4.644, 8.236], [8.553, 8.902, 7.482], [4.28, 3.531, 11.864], [1.719, 0.686, 8.581], [4.908, 1.077, 12.92], [7.907, 6.062, 11.956], [10.297, 9.194, 10.949], [5.099, 1.379, 10.331], [1.123, 2.746, 12.358], [2.967, 1.622, 6.012], [2.766, 3.223, 5.701], [8.082, 9.222, 8.979], [2.188, 3.916, 8.07], [7.75, 7.739, 9.63], [0.438, 2.488, 10.895], [8.873, 7.211, 5.453], [7.969, 4.474, 8.447], [9.904, 9.843, 5.441], [2.728, 4.519, 6.654], [10.049, 4.909, 12.994], [0.227, 0.651, 5.982], [0.451, 7.987, 6.822], [4.494, 1.259, 5.518], [9.39, 2.251, 11.304], [9.346, 9.872, 9.755], [8.177, 4.234, 10.024], [2.449, 8.374, 9.465], [1.24, 1.548, 9.871], [6.243, 7.984, 11.623], [8.563, 2.838, 6.059], [0.427, 10.225, 11.939], [8.208, 5.837, 6.029], [7.546, 1.736, 9.638], [2.876, 1.287, 7.606], [6.784, 2.76, 11.874], [8.455, 3.114, 7.673], [5.592, 3.574, 5.925], [2.284, 4.933, 12.98], [9.53, 8.482, 6.268], [0.432, 0.506, 7.597], [6.58, 5.996, 5.982], [1.726, 0.815, 5.32], [0.993, 8.222, 10.223], [4.114, 5.325, 6.916], [0.811, 6.047, 8.608], [7.326, 1.817, 5.644], [7.775, 7.514, 11.236], [4.213, 9.112, 12.666], [5.249, 2.213, 11.728], [4.653, 7.824, 11.692], [1.43, 6.865, 7.356], [7.985, 2.785, 10.754], [1.761, 5.754, 6.205], [0.914, 4.087, 13.255], [0.47, 3.942, 10.138], [8.563, 4.352, 5.373], [9.816, 9.263, 15.111], [5.712, 1.647, 7.757], [3.743, 7.982, 10.383], [5.797, 2.002, 6.186], [9.124, 8.286, 11.698], [2.737, 7.598, 7.987], [9.898, 2.016, 5.678], [8.214, 3.034, 21.867], [9.688, 10.034, 23.252], [9.54, 6.957, 16.426], [9.689, 3.034, 23.252], [1.85, 8.283, 22.148], [7.102, 8.219, 19.921], [0.483, 4.782, 23.619], [2.963, 6.533, 21.864], [9.185, 1.053, 17.167], [5.684, 6.535, 21.67], [8.542, 1.285, 23.68], [3.291, 4.784, 23.678], [8.212, 6.537, 21.868], [3.386, 3.274, 18.727], [1.062, 2.988, 19.425], [0.189, 10.206, 16.865], [0.483, 8.284, 23.622], [5.608, 6.905, 15.178], [5.683, 10.034, 21.671], [2.793, 10.016, 19.469], [4.049, 5.864, 18.606], [5.562, 6.571, 19.519], [0.437, 3.033, 21.664], [5.732, 1.283, 23.627], [2.966, 3.034, 21.863], [8.543, 8.286, 23.68], [4.437, 3.032, 23.254], [9.783, 9.104, 18.22], [7.101, 1.285, 22.156], [3.29, 1.284, 23.677], [7.715, 8.304, 15.916], [1.766, 1.257, 20.088], [7.102, 4.785, 22.154], [9.66, 3.072, 19.159], [8.244, 7.92, 18.128], [5.211, 2.804, 19.525], [0.434, 10.032, 21.665], [6.243, 4.684, 19.919], [0.435, 6.534, 21.665], [8.544, 4.786, 23.679], [5.585, 8.712, 15.912], [7.099, 8.285, 22.157], [1.852, 4.782, 22.148], [1.498, 4.881, 19.963], [5.955, 10.016, 19.496], [3.232, 4.714, 17.288], [1.779, 6.703, 17.771], [4.434, 10.033, 23.255], [8.025, 4.077, 17.021], [2.981, 2.907, 15.806], [9.378, 6.459, 18.967], [0.714, 6.703, 19.539], [1.851, 1.284, 22.148], [9.688, 6.534, 23.251], [1.708, 8.349, 20.056], [5.732, 4.783, 23.624], [6.06, 2.388, 17.815], [4.435, 6.532, 23.254], [5.687, 3.033, 21.67], [6.666, 5.318, 16.126], [1.882, 10.433, 17.835], [4.445, 8.653, 19.572], [3.29, 8.284, 23.676], [9.092, 7.174, 13.987], [0.483, 1.285, 23.619], [4.397, 0.824, 19.515], [6.661, 6.573, 17.767], [7.001, 1.346, 19.941], [8.133, 2.379, 18.096], [2.962, 10.034, 21.864], [8.211, 10.035, 21.868], [5.731, 8.284, 23.629], [0.809, 3.71, 14.837], [4.291, 6.29, 12.263], [4.941, 4.417, 16.287], [6.306, 9.661, 14.021], [1.474, 2.742, 15.879], [4.927, 10.16, 13.616], [4.185, 10.169, 14.952], [9.094, 7.926, 15.323], [4.785, 2.409, 16.38], [2.435, 7.493, 16.55], [0.937, 1.356, 15.623], [9.505, 5.147, 17.407], [0.282, 10.322, 13.677], [7.694, 5.004, 14.402], [3.779, 8.186, 16.876], [2.761, 6.225, 15.697], [4.101, 6.122, 14.403], [1.454, 8.483, 16.007], [6.436, 9.468, 17.636], [1.127, 3.454, 17.251]]}, "structure_after_r2SCAN": {"cell_angstrom": [10.5, 10.5, 29.0], "elements": "O O O Si O Si Si Si Si O O O Si O O Si O O Si O Si O O Si O Si O Si O Si O O O O O Si O O Si O Si O O O O O O Si O O O O O O O Si O Si Si Si Si O Si O O O O O Si O O O O Hf O Hf Hf O O O O O O O O O Hf Hf O O O Hf O Hf O O O O Hf O Hf O O O Hf O Hf Hf O O O O Hf Hf Hf O Hf Hf O Hf O O O Hf Hf Hf O O O Hf O Hf O O O O O O O O Hf O O O O O O O P P O P Li P O Li Li O O O Li O O O", "tags": "10100111100101111100001100001000111111010101001000010001111010110101010022122122122221112121112222212211211121221221111211112212122111212111122211111111111111111111", "positions_angstrom": [[2.848, 5.192, 10.298], [8.64, 5.703, 7.6], [2.524, 9.94, 9.158], [5.654, 4.928, 6.79], [6.681, 10.021, 8.899], [6.227, 1.053, 9.14], [8.861, 5.716, 13.311], [3.517, 4.962, 11.752], [1.588, 4.789, 9.306], [6.353, 4.644, 8.236], [8.553, 8.902, 7.482], [4.358, 3.544, 11.821], [1.719, 0.686, 8.581], [5.011, 1.085, 12.912], [8.066, 6.088, 11.947], [10.327, 9.227, 10.908], [5.141, 1.386, 10.327], [1.204, 2.697, 12.371], [2.967, 1.622, 6.012], [2.766, 3.223, 5.701], [8.082, 9.222, 8.979], [2.188, 3.916, 8.07], [7.812, 7.731, 9.628], [0.491, 2.491, 10.912], [8.873, 7.211, 5.453], [7.969, 4.474, 8.447], [9.904, 9.843, 5.441], [2.728, 4.519, 6.654], [10.216, 4.886, 12.963], [0.227, 0.651, 5.982], [0.451, 7.987, 6.822], [4.494, 1.259, 5.518], [9.438, 2.272, 11.304], [9.358, 9.884, 9.725], [8.203, 4.235, 10.016], [2.469, 8.378, 9.467], [1.263, 1.575, 9.847], [6.314, 7.972, 11.596], [8.563, 2.838, 6.059], [0.49, 10.289, 11.842], [8.208, 5.837, 6.029], [7.584, 1.733, 9.631], [2.876, 1.287, 7.606], [6.843, 2.758, 11.868], [8.455, 3.114, 7.673], [5.592, 3.574, 5.925], [2.388, 4.935, 12.909], [9.53, 8.482, 6.268], [0.432, 0.506, 7.597], [6.58, 5.996, 5.982], [1.726, 0.815, 5.32], [1.006, 8.218, 10.211], [4.114, 5.325, 6.916], [0.811, 6.047, 8.608], [7.326, 1.817, 5.644], [7.852, 7.53, 11.236], [4.348, 9.121, 12.688], [5.312, 2.218, 11.718], [4.721, 7.842, 11.676], [1.43, 6.865, 7.356], [8.033, 2.784, 10.744], [1.761, 5.754, 6.205], [1.068, 4.063, 13.242], [0.543, 3.967, 10.195], [8.563, 4.352, 5.373], [10.287, 9.222, 15.006], [5.712, 1.647, 7.757], [3.772, 8.023, 10.394], [5.797, 2.002, 6.186], [9.154, 8.367, 11.699], [2.737, 7.598, 7.987], [9.898, 2.016, 5.678], [8.723, 3.07, 21.807], [10.197, 10.069, 23.192], [9.881, 6.948, 16.333], [10.199, 3.069, 23.192], [2.36, 8.319, 22.088], [7.619, 8.278, 19.861], [0.993, 4.817, 23.559], [3.473, 6.569, 21.804], [9.669, 1.013, 17.132], [6.194, 6.571, 21.61], [9.052, 1.32, 23.62], [3.801, 4.819, 23.618], [8.721, 6.572, 21.808], [3.877, 3.291, 18.648], [1.512, 3.004, 19.395], [0.712, 10.18, 16.775], [0.992, 8.32, 23.562], [6.098, 6.941, 15.195], [6.193, 10.07, 21.611], [3.282, 10.047, 19.416], [4.542, 5.885, 18.558], [6.041, 6.619, 19.466], [0.946, 3.068, 21.604], [6.241, 1.319, 23.567], [3.475, 3.07, 21.803], [9.052, 8.322, 23.62], [4.947, 3.068, 23.194], [10.325, 9.077, 18.141], [7.61, 1.321, 22.096], [3.8, 1.32, 23.617], [8.154, 8.469, 15.871], [2.258, 1.284, 20.026], [7.612, 4.82, 22.094], [10.116, 3.053, 19.13], [8.735, 7.957, 18.08], [5.693, 2.844, 19.454], [0.944, 10.068, 21.605], [6.732, 4.726, 19.857], [0.944, 6.57, 21.605], [9.053, 4.822, 23.619], [6.003, 8.756, 15.866], [7.608, 8.321, 22.097], [2.362, 4.818, 22.088], [1.975, 4.912, 19.887], [6.439, 10.063, 19.444], [3.649, 4.758, 17.267], [2.25, 6.656, 17.69], [4.944, 10.069, 23.195], [8.509, 4.081, 16.985], [3.358, 3.016, 15.683], [9.86, 6.486, 18.912], [1.196, 6.736, 19.484], [2.361, 1.32, 22.088], [10.197, 6.57, 23.191], [2.209, 8.372, 19.989], [6.241, 4.819, 23.564], [6.531, 2.424, 17.753], [4.944, 6.568, 23.194], [6.196, 3.069, 21.61], [7.099, 5.291, 16.159], [2.382, 10.435, 17.767], [4.944, 8.686, 19.545], [3.799, 8.319, 23.616], [9.345, 7.178, 13.933], [0.992, 1.32, 23.559], [4.886, 0.864, 19.48], [7.159, 6.62, 17.736], [7.514, 1.382, 19.864], [8.62, 2.35, 18.042], [3.472, 10.07, 21.804], [8.721, 10.07, 21.808], [6.24, 8.319, 23.569], [1.077, 3.721, 14.836], [4.403, 6.293, 12.219], [5.363, 4.427, 16.261], [6.544, 9.699, 13.88], [1.867, 2.796, 15.834], [5.127, 10.166, 13.598], [4.485, 10.166, 14.976], [9.467, 7.954, 15.25], [5.176, 2.472, 16.356], [2.906, 7.482, 16.486], [1.383, 1.389, 15.601], [9.966, 5.171, 17.375], [0.425, 10.391, 13.582], [7.934, 4.972, 14.356], [4.224, 8.19, 16.858], [3.252, 6.249, 15.608], [4.654, 6.065, 14.391], [1.906, 8.463, 15.962], [6.824, 9.534, 17.572], [1.562, 3.482, 17.224]]}, "run_times": ["melt and quench of 2 cells with the learned potential PET-MAD, 64 runs (164 atoms): 2,331 to 5,961 s each on 4 vCPUs (AMD EPYC, Intel Xeon).", "r²SCAN relaxation, 128 runs (164 atoms): 110 to 1,378 s each on 16 vCPUs (AMD EPYC, Intel Xeon).", "HSE06 single point, 4 runs (164 atoms): 411 to 694 s each on 16 vCPUs (AMD EPYC, Intel Xeon)."]}